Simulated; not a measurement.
{"formula": "Ag2AlBS4", "space_group": "I-4", "property": "band gap's change with temperature", "method": {"name": "the non-adiabatic theory of Allen, Heine and Cardona, with r²SCAN's electrons and harmonic phonons from displaced atoms in a supercell, and a learned potential's thermal expansion", "program": "VASP 6.6.1, with our DFT code for the Born charges, the electronic permittivity and the expansion's effect on the gap; UPET 0.3.1 for the learned potentials; phonopy 4.13.0 to test the phonons; and our own scripts for the force constants, the longest polar waves, Fröhlich's estimate and the expansion", "known_error": "In our tests on tetrahedral group IV, III–V and II–VI semiconductors, 12 slopes near 300 K were typically 12% off measurement, mostly too gentle, and 15 zero-point shifts 40% off (most against the values in Miglio et al., arXiv:2011.12765), mostly too large in size, but other crystals may err far more: in LiH the method missed nearly all of the gap's measured fall from 0 to 300 K."}, "notes": ["Each shift, and each change of the cell, is from the static crystal, whose atoms are at rest. A band edge's shift is positive upward in energy. The edges' wave vectors are the ground state's, and a real or warm crystal may order its valleys otherwise. Excitons, spin–orbit coupling and the phonons' anharmonicity are left out.", "The thermal expansion is by the quasi-harmonic approximation to first order, in the learned potential PET-OMAD, on a structure that the potential relaxed and DFT didn't. Its strains are put on the cell that is given, and DFT gives their effect on the gap.", "Such potentials' expansions are typically 10 to 20% off measurement, and sometimes far more, and they often err on which axis expands more.", "The phonons were calculated in one supercell, of 64 atoms and with one wave vector for its electrons, and interpolated to a mesh of 14×14×14, with a correction for longer polar waves.", "The interpolation has the atoms' dipoles but not their quadrupoles, which overstates the piezoelectric coupling to sound, and can steepen the gap's fall by a few hundredths of a meV/K.", "The real gap of some compounds of Ag widens with warming. If this is such a crystal, even the slope's sign may be wrong. After our tests, and with our DFT code, this method gave PbTe +0.03 meV/K in all and −0.08 at a fixed lattice, against a measured +0.3 to +0.5 (quoted in arXiv:1809.02643).", "Fröhlich's binding, αħω, is what the field of the polar phonons alone would give a carrier at its band edge, and is only for comparison. Its mass is the square of the mean of √m over directions and over the edge's bands, a polar phonon's energy from the edge.", "A band edge's k is in the reciprocal vectors of the cell that is given.", "The gap at 300 K is the ground state's gap plus the shift, so it has that gap's error.", "The remaining notes are on the crystal's structure and ground state.", "r²SCAN puts Cu's and Ag's filled d levels too high, so such a compound's gap is typically 0.6 to 1.1 eV too narrow, and can close."], "values": {"slope_at_300_K_meV_per_K": -0.36, "zero_point_shift_meV": -135, "shift_at_300_K_meV": -191, "change_from_0_to_300_K_meV": -56, "band_gap_at_300_K_in_r²SCAN_eV": 2.37, "by_vibrations_at_a_fixed_lattice": {"slope_at_300_K_meV_per_K": -0.32, "zero_point_shift_meV": -109, "shift_at_300_K_meV": -165}, "by_thermal_expansion": {"slope_at_300_K_meV_per_K": -0.04, "zero_point_shift_meV": -26, "shift_at_300_K_meV": -27}, "valence_edge_at_a_fixed_lattice": {"at": "a point near k = (0.58, 0.03, 0.01)", "slope_at_300_K_meV_per_K": 0.14, "zero_point_shift_meV": 59, "shift_at_300_K_meV": 81}, "conduction_edge_at_a_fixed_lattice": {"at": "Γ", "slope_at_300_K_meV_per_K": -0.18, "zero_point_shift_meV": -50, "shift_at_300_K_meV": -84}, "frohlich_coupling": {"hole": 0.91, "electron": 0.46}, "frohlich_binding_meV": {"hole": 39, "electron": 19}, "frohlich_mass_m_e": {"hole": 1.0, "electron": 0.26}, "mean_electronic_permittivity": 6.1, "mean_static_permittivity": 8.5, "mean_polar_phonon_meV": 42, "mean_phonon_meV": 33, "rms_displacement_along_one_axis_pm": {"B": {"0 K": 6.0, "300 K": 9.3}, "Al": {"0 K": 5.1, "300 K": 9.3}, "S": {"0 K": 5.0, "300 K": 10.0}, "Ag": {"0 K": 5.3, "300 K": 15.3}}, "volume_change_in_a_learned_potential_percent": {"0 K": 0.58, "300 K": 0.56}, "axes_change_at_300_K_in_a_learned_potential_percent": {"a": 0.96, "c": -1.35}}, "structure": {"cell": {"a": 5.59, "c": 9.546}, "sites": [["Ag", "2a", 0, 0, 0], ["Ag", "2c", 0, 0.5, 0.25], ["Al", "2b", 0, 0, 0.5], ["B", "2d", 0, 0.5, 0.75], ["S", "8g", 0.1821, 0.2784, 0.6353]], "relaxed_in": "r²SCAN", "starting_structure": "a calculated one from the Alexandria database"}, "ground_state": {"method": "r²SCAN", "program": "our DFT code", "energy_above_hull_meV_per_atom": 28, "band_gap_eV": 2.56, "magnetic_order": "none"}, "notes_on_the_results": {"notes": ["A second learned potential, PET-MAD, gives its own expansion, likewise of a structure that it relaxed, which moves the gap by −26 meV at 0 K and −43 meV at 300 K, with a slope of −0.098 meV/K.", "Halving that mesh moves the shifts at 0 and 300 K by 10 and 3 meV, and the slope by 0.05 meV/K.", "In VASP's runs for the vibrations, the gap between the wave vectors of the ground state's edges is 2.54 eV before any shift."]}, "run_times": {"this_property": ["Our DFT code, r²SCAN single point, 8 runs (8 atoms): from 7 s (5×5×5 k-mesh) to 8 s (245 k-points) on 4 vCPUs (Intel Xeon), summing to 63 s.", "Our DFT code, r²SCAN DFPT permittivity and Born charges with their ground state (8 atoms, 5×5×5 k-mesh, further k-points of its own for the field's response): 12 s on 16 vCPUs (AMD EPYC).", "The learned potential PET-OMAD, relaxation, and quasi-harmonic phonons in supercells (8-atom unit cell): 2.3 min on 4 vCPUs (AMD EPYC).", "Our DFT code, r²SCAN single point with band energies, 7 runs (8 atoms, 4×4×4 k-mesh): from 8 s (bands at 26 k-points) to 11 s (bands at 46 k-points) on 4 vCPUs (Intel Xeon), summing to 68 s.", "The learned potential PET-MAD, relaxation, and quasi-harmonic phonons in supercells (8-atom unit cell): 2.9 min on 4 vCPUs (AMD EPYC).", "Our DFT code, r²SCAN single point with band energies (8 atoms, 4×4×4 k-mesh, bands at 1 k-point): 4 s on 4 vCPUs (AMD EPYC)."]}}